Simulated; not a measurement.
{"formula": "Tl2SiSe3", "space_group": "P-1", "property": "lattice thermal conductivity", "of": {"temperature_K": 300}, "method": {"name": "the phonons' Boltzmann equation with three-phonon, four-phonon and isotope scattering, and wave-like tunnelling between branches, on forces from r²SCAN+rVV10", "program": "The DFT code, phono3py 4.13 and FourPhonon 1.3, with our own scripts for the force constants", "known_error": "In our tests near 300 K, some in PBEsol, crystals that were too anharmonic for this method or had imaginary modes came out at 0.3 to 4 times the measured value."}, "notes": ["The crystal is taken as perfectly ordered, and any mixing of its elements on one kind of site, as in a solid solution, would usually lower the conductivity, and greatly if their masses differ widely.", "An element's sites are numbered in the order in which the structure lists them.", "Wavevectors q are in the reciprocal axes of the conventional cell.", "The vibrations are calculated without spin–orbit coupling, which can shift them with such heavy atoms.", "The remaining notes are on the crystal's structure and ground state.", "The gap in r²SCAN+rVV10 is typically 20 to 30% too narrow, by our tests."], "caution": "Some of these results are doubtful; see the notes after them.", "structure": {"cell": {"a": 6.802, "b": 6.878, "c": 8.693, "alpha": 111.47, "beta": 91.04, "gamma": 112.92}, "sites": [["Tl", "2i", 0.0598, 0.3888, 0.1686], ["Tl", "2i", 0.3216, 0.2461, 0.6048], ["Si", "2i", 0.4537, 0.0681, 0.1814], ["Se", "2i", 0.1145, 0.984, 0.2299], ["Se", "2i", 0.2849, 0.7407, 0.59], ["Se", "2i", 0.4733, 0.7358, 0.9947]], "relaxed_in": "r²SCAN+rVV10", "starting_structure": "a calculated one from the Materials Project"}, "values": {"conductivity_W_per_m_K": null}, "ground_state": {"method": "r²SCAN+rVV10", "program": "dft", "energy_above_hull_meV_per_atom": 0, "magnetic_order": "none"}, "notes_on_the_results": {"notes": ["The conductivity isn't settled, since at 300 K the calculated widths of its phonons are on average 8.6% of their frequencies, and we trust this perturbation theory only up to 8%. The fitted force constants give no imaginary phonon.", "The solution itself came to 0.32 W/(m K), as a mean over directions. That and the figures below may be far off, and count as no values. In our tests, crystals that were too anharmonic mostly came out at 0.4 to 0.9 times their measured conductivities, but CuI at 4 times. The force constants were fitted to the forces in 142 randomly displaced supercells, with Born charges found by perturbation theory with r²SCAN.", "By direction, the solution came to 0.29 W/(m K) along a, 0.32 along b and 0.38 along c, and its principal values are 0.25, 0.32 and 0.40. The lowest lies 20° from the normal to b and c.", "The heat capacity is 1.36 MJ/(m³ K). In displacements as large as classical thermal motion's, the cubic forces are 19% of the harmonic ones. The strongest bonds set that figure, which says little of a loosely held atom. Over all the modes, most of which carry little heat, the phonons' widths are on average 8.6% of their frequencies. Four-phonon collisions make 20% of the scattering of those that carry the heat.", "Half of the heat is carried by phonons below 17 cm⁻¹, and nine tenths below 117, in a spectrum that reaches 466 and whose widest gap runs from 232 to 312. Half is carried by free paths of over 7.7 nm, in modes that hold 0.68% of the heat capacity. Half is carried by phonons that are faster than 1.1 km/s, and half by those that live longer than 5.8 ps. These medians follow whichever modes still carry the heat, so more scattering can raise them.", "By frequency, in steps of 50 cm⁻¹ from zero, the shares of the heat are 79, 10, 5, 1, 1, 0, 0 and 3%, with 3% above 400. By branch, counted from the lowest at each wavevector, the first 6 carry 28, 24, 18, 2, 1 and 1%, and the other 30 together 26%.", "These are the 8 modes with the largest shares of the heat on this mesh of 847 wavevectors, each with its number of equivalent wavevectors, its frequency, speed and lifetime, and their joint share: branch 2 at q = (1/11, 0, 0), ×2, 7 cm⁻¹, 2.0 km/s, 28 ps, 2.5%; branch 3 at q = (1/11, 0, 0), ×2, 11 cm⁻¹, 2.4 km/s, 18 ps, 2.3%; branch 1 at q = (0, 1/11, 0), ×2, 5 cm⁻¹, 1.6 km/s, 37 ps, 2.3%; branch 2 at q = (0, 0, 1/7), ×2, 8 cm⁻¹, 1.8 km/s, 25 ps, 2.1%; branch 3 at q = (0, 1/11, −1/7), ×2, 14 cm⁻¹, 2.2 km/s, 16 ps, 2.0%; branch 3 at q = (0, 1/11, 0), ×2, 12 cm⁻¹, 2.2 km/s, 14 ps, 1.6%; branch 2 at q = (1/11, −1/11, 0), ×2, 8 cm⁻¹, 1.9 km/s, 19 ps, 1.6%; branch 1 at q = (0, 1/11, −1/7), ×2, 8 cm⁻¹, 1.6 km/s, 23 ps, 1.5%. The modes nearest Γ also stand for the longer waves that the mesh misses, so their shares, and those of the lowest frequencies, depend on the mesh. The four-phonon rates are sampled at random, so the lifetime and share of a mode that is scattered mostly that way can be far off.", "It would be 19% higher without four-phonon scattering, 2% higher with one isotope of each element, and the same by relaxation times, which treat every collision as resisting the flow. Tunnelling between modes gives 34% of it, or 0.11 W/(m K), which is left out of the shares of the heat above. Our own correction for the longest sound waves, which phono3py's mesh samples poorly, gives 9% of the conductivity. In grains of 100 nm, whose walls scatter every phonon, it is 0.29 W/(m K), or 91% as much. That includes 0.11 W/(m K) of tunnelling, which was calculated again with the walls' scattering added to the modes' widths. Of the heat in those grains, tunnelling aside, half is carried below 18 cm⁻¹ and nine tenths below 123, and the lowest three branches carry 65%. With tunnelling, the conductivity within such a grain is 0.26 W/(m K) along a, 0.30 along b and 0.34 along c. Tunnelling isn't calculated again for the mean values without four-phonon scattering and with one isotope of each element, but is held at 0.11 W/(m K).", "By the fitted force constants, the lowest optical mode at Γ is 27 cm⁻¹, with 85% of its kinetic energy on Tl (58% on Tl1 and 27% on Tl2) and 14% on Se (11% on Se1); and the lowest mode of the waves that double the cell, at q = (1/2, 0, 0), is 11 cm⁻¹, with 69% of its kinetic energy on Tl (53% on Tl1 and 16% on Tl2) and 31% on Se (22% on Se1). Under 40 cm⁻¹ the fit can be off by tens of cm⁻¹, and can hide a weak instability. A mode can be low because its atoms are heavy, so these shares needn't show which atom is held most loosely.", "At 300 K its phonons are strongly damped. Heat then also shifts their frequencies, which is left out, and can change the value by a third or more.", "A separate calculation of its harmonic spectrum, by frozen waves, found no imaginary mode at its own wavevectors."]}, "run_times": {"this_property": ["Drawing of randomly displaced supercells: 2 s on 4 vCPUs (AMD EPYC).", "r²SCAN+rVV10 single point, 138 runs: from 16 s (36 atoms, 6 k-points) to 4.3 min (48 atoms, 2×2×2 k-mesh) on 4 vCPUs, summing to 2.0 h.", "r²SCAN+rVV10 single point, 2 runs (60 atoms, 6 k-points): 4 s each on one H100 GPU.", "r²SCAN+rVV10 single point, 6 runs: from 6 s to 25 s (both of those: 36 atoms, 6 k-points) on 16 vCPUs, summing to 92 s.", "r²SCAN DFPT permittivity and Born charges with their ground state (12 atoms, 48 k-points, further k-points of its own for the field's response): 3.3 min on 4 vCPUs (Intel Xeon 6975P-C).", "phono3py and FourPhonon, phonon Boltzmann transport with three-phonon scattering and randomly sampled four-phonon processes, after a fit of force constants to given forces (12 atoms, 847 three-phonon q-points): 8.6 min on 16 vCPUs (AMD EPYC).", "Together these used 11 vCPU-hours and 7 s of an H100."]}}